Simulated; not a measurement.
{"formula": "La2FeCoGe4", "space_group": "Amm2", "property": "magnetic moments under pressure", "method": {"name": "r²SCAN, from cells of slightly less and more volume with the shape and atoms relaxed, at 0 K", "program": "dft", "known_error": "In our tests of r²SCAN on three strongly magnetic metals, the net moment's fall with pressure was within 12% of the measured one in two of them, but three times too small in YFe₂, and in 29 crystals whose d ln m/d ln V was 1 or more, another meta-GGA found no magnetic order in half, and typically differed by a factor of two in the rest."}, "notes": ["The remaining notes are on the crystal's structure and ground state.", "r²SCAN puts the magnetic metals Cr, Fe and Co too low in energy beside many of their compounds, so one that has been made can seem unstable, most of all where that element is among its competing phases.", "r²SCAN can give a metal moments that are too large, or that the real one lacks, and can choose the wrong order."], "caution": "Some of these results are doubtful; see the notes after them.", "structure": {"cell": {"a": 4.275, "b": 4.394, "c": 16.832}, "sites": [["La", "2a", 0, 0, 0], ["La", "2b", 0.5, 0, 0.215], ["Fe", "2a", 0, 0, 0.7907], ["Co", "2b", 0.5, 0, 0.4228], ["Ge", "2a", 0, 0, 0.3604], ["Ge", "2a", 0, 0, 0.6497], ["Ge", "2b", 0.5, 0, 0.5596], ["Ge", "2b", 0.5, 0, 0.8609]], "relaxed_in": "r²SCAN", "starting_structure": "a calculated one from the Open Quantum Materials Database"}, "values": {"log_moment_slope_with_log_volume": 0.88, "hydrostatic_bulk_modulus_GPa": 93.3}, "ground_state": {"method": "r²SCAN", "program": "dft", "energy_above_hull_meV_per_atom": 49, "magnetic_order": "antiferromagnetic"}, "notes_on_the_results": {"notes": ["With 2% less and more volume (steps of 0.02 in ln V), and the shape and atoms relaxed, in the same magnetic order, the pressure changes by +1.95 and −1.78 GPa, which is a bulk modulus of 93.3 GPa. Each 1% of volume changes a by 0.33%, b by 0.40% and c by 0.27%.", "The integral of the spin density's size, which is 0.40 μB per atom, changes by −1.80% when squeezed and by +1.72% when stretched, so d ln m/d ln V is 0.88.", "Its elastic constants didn't settle whether the structure is mechanically stable, and these results are for it with its symmetry kept."]}, "run_times": {"this_property": ["r²SCAN relaxation in a fixed cell, 6 runs (16 atoms, 270 k-points, spin-polarised): from 59 s to 3.5 min (both of those: 3 steps) on 16 vCPUs, summing to 15 min."]}}